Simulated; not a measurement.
{"formula": "Ba4Ti3O10", "space_group": "Fmm2", "property": "point defect", "of": {"defect": "interstitial Ba"}, "method": {"name": "HSE06 supercell at one k-point, with the atoms held where r²SCAN left them after a search in PBEsol, and corrected for its size", "program": "VASP 6.6.1, with our DFT code for the band gap and the permittivities, and pydefect 0.10.1 for the correction", "known_error": "This sort of defect wasn't checked systematically, but donors' levels deeper than 0.1 eV were 0.3 eV from measured ones on average, and anion vacancies' 0.5 eV."}, "notes": ["Charges from +2 to 0 were calculated, in a supercell of 85 atoms whose images lie 9.0 Å apart. There, at one mean-value k-point, away from Γ, VASP relaxed six defect structures with PBEsol, and then, with r²SCAN, the best at each charge that the defect held. A relaxation stops, often at its first step in the second functional, once it is predicted to gain under 4 meV more in the first or 8 meV in the second, and that gain is counted. One that runs out of steps may have up to 50 meV left. The size correction (after Kumagai and Oba) uses a static permittivity of 29 to 44 by axis.", "Only its likeliest places were calculated, so a lower one may have been missed. Only the nearest neighbours are listed, so longer bonds may be left out.", "In such a compound of Ti, HSE06's gap may be too wide as well as too narrow, and the levels' depths err with it.", "The remaining notes are on the crystal's structure and ground state.", "The gap in r²SCAN is typically 20 to 30% too narrow, by our tests."], "caution": "Some of these results are doubtful; see the notes after them.", "structure": {"cell": {"a": 5.701, "b": 29.168, "c": 5.722}, "sites": [["Ba", "8c", 0, 0.0677, 0], ["Ba", "8c", 0, 0.2016, 0.0016], ["Ti", "4a", 0, 0, 0.4855], ["Ti", "8c", 0, 0.1374, 0.4879], ["O", "8c", 0, 0.068, 0.5158], ["O", "8c", 0, 0.2036, 0.5152], ["O", "8d", 0.244, 0, 0.2691], ["O", "16e", 0.2446, 0.1369, 0.2669]], "relaxed_in": "r²SCAN", "starting_structure": "a calculated one from the Materials Project"}, "values": {"host_band_gap_eV": 3.84, "stable_charges": [2, 1, 0], "further_charges_may_be_stable": true, "transition_levels": [{"charges": "+2/+1", "above_valence_band_eV": 3.43, "below_conduction_band_eV": 0.42}, {"charges": "+1/0", "above_valence_band_eV": null, "below_conduction_band_eV": null}]}, "ground_state": {"method": "r²SCAN", "program": "our DFT code", "energy_above_hull_meV_per_atom": 3, "magnetic_order": "none"}, "notes_on_the_results": {"notes": ["VASP then ran HSE06 on three of the defect's structures and on the perfect cell, with the atoms held. Those are the states that were stable in r²SCAN or might become so, and the hybrid hasn't tested any other charge. The valence-band top is the perfect cell's highest level, moved by r²SCAN's step from its k-point to the true top, and the gap of 3.8 eV is HSE06's by our DFT code.", "As the Fermi level rises through the gap, the defect's charge goes from +2 to +1, then 0. (+2/+1) lies 3.43 eV above the valence-band top and 0.42 eV below the conduction-band bottom. (+1/0) isn't settled: at a charge of 0, a further electron may well be held like the one before it, but this method can't show by how much. It isn't known whether the defect can turn negative.", "Counting from the valence-band top, the study from r²SCAN's energies, in the same gap, has (+2/+1) at 3.38 eV; (+1/0) not settled. That study's energy at a charge of +1 isn't plain r²SCAN's, whose self-interaction tends to spread a carrier. The trapped electron's energy is taken from its orbital, as calculated in the same structure without that carrier. Not all of that study's levels are settled.", "At a charge of +2, it has 4 O at 2.51 Å and 4 Ba at 2.94 to 2.97 Å. At a charge of +1, with one unpaired electron and 41% of the atoms' spin on one Ti, it has 4 O at 2.49 to 2.53 Å and 4 Ba at 2.93 to 3.02 Å.", "At a charge of +1, HSE06 leaves a force of 0.8 eV/Å, net of any in the perfect cell, on an atom, so that state might gain up to some tenths of an eV by relaxing. With self-interaction taken out, the study in r²SCAN traps an electron 0.46 eV from the conduction-band bottom, at a charge of +1. Methods can differ by half an eV or more on such a carrier, even on one structure."]}, "run_times": {"this_property": ["Our DFT code, r²SCAN single point (17 atoms, 40 k-points): 17 s on 4 vCPUs (AMD EPYC).", "Our DFT code, HSE06 single point with band energies (17 atoms, 49 k-points, bands at 4 k-points): 2.2 min on 16 vCPUs (AMD EPYC).", "Our DFT code, r²SCAN single point with band energies (17 atoms, 81 k-points, bands at 4 k-points): 24 s on 4 vCPUs (AMD EPYC).", "Our DFT code, r²SCAN DFPT Γ-point phonons, permittivity and Born charges with their ground state (17 atoms, 60 k-points, further k-points of its own for the field's response): 45 s on 16 vCPUs (AMD EPYC).", "pydefect, finite-size charge corrections, 13 runs: 2 to 4 s each on 4 vCPUs (AMD EPYC), summing to 35 s.", "Its runs, timed or not, include those on the perfect crystal, and the semilocal search for the defect's structures."]}}